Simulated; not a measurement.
{"formula": "FeSe2", "space_group": "Pa-3", "property": "point defect", "of": {"defect": "Se vacancy"}, "method": {"name": "DD-RSH-CAM supercell at one k-point, with the atoms held where r²SCAN left them after a search in PBEsol, and corrected for its size", "program": "VASP 6.6.1, with our DFT code for the band gap and the permittivities, and pydefect 0.10.1 for the correction", "known_error": "Seven anion vacancies' levels were 0.2 eV from measured ones on average."}, "notes": ["Those differ slightly, which adds to the error of any difference between the runs, and can by itself fail a check.", "Charges from +2 to −2 were calculated, in a supercell of 48 atoms whose images lie 10.0 Å apart. There, at one mean-value k-point, away from Γ, VASP relaxed 17 defect structures with PBEsol, and then, with r²SCAN, the best at each charge that the defect held. A relaxation stops, often at its first step in the second functional, once it is predicted to gain under 4 meV more in the first or 8 meV in the second, and that gain is counted. One that runs out of steps may have up to 50 meV left. The size correction (after Kumagai and Oba) uses a static permittivity of 21, from our DFT code's perturbation theory with r²SCAN. That functional gives this crystal a direct gap of only 0.47 eV, so the permittivity is a rough one, from a coarse k-mesh that avoids the points of high symmetry.", "VASP then ran DD-RSH-CAM on four of the defect's structures and on the perfect cell, with the atoms held. Those are the states that were stable in r²SCAN or might become so, and the hybrid hasn't tested any other charge. The valence-band top is the perfect cell's highest level, moved by r²SCAN's step from its k-point to the true top, and the gap of 1.7 eV is DD-RSH-CAM's by our DFT code. DD-RSH-CAM's share of exact exchange falls from 100% at short range to 6% at long range, which is the inverse of the crystal's electronic permittivity, and is half way between at 0.3 Å. Where a band edge is made of d levels whose shell isn't full, DD-RSH-CAM's gap can be far too wide: by 1 to 3 eV in the monoxides from MnO to NiO (Liu et al., 2020, J. Phys.: Condens. Matter 32, 015502). In our tests it is 0.7 eV too wide in TiO₂, whose shell is empty, and in LiCoO₂, whose cobalt has no moment, it is 6.5 eV where HSE06 gives 4.2.", "The remaining notes are on the crystal's structure and ground state.", "A real form can lie above another if it is made at high pressure or temperature. DFT can also misrank two forms, as r²SCAN puts rutile above anatase, and hcp Co above bcc."], "caution": "Some of these results are doubtful; see the notes after them.", "structure": {"cell": {"a": 5.771}, "sites": [["Fe", "4a", 0, 0, 0], ["Se", "8c", 0.3775, 0.3775, 0.3775]], "relaxed_in": "r²SCAN", "starting_structure": "a calculated one from the Materials Project"}, "values": {}, "ground_state": {"method": "r²SCAN", "program": "our DFT code", "energy_above_hull_meV_per_atom": 52, "magnetic_order": "none"}, "notes_on_the_results": {"notes": ["Its levels in DD-RSH-CAM aren't settled, since not every run finished soundly.", "Counting from the valence-band top, the study from r²SCAN's energies, in HSE06's gap of 1.6 eV, has (+2/+1) at 0.44 eV; (+1/0) at 1.54 eV. That puts (+2/+1) 1.14 eV and (+1/0) 0.04 eV below HSE06's conduction-band bottom.", "These further numbers aren't settled. By DD-RSH-CAM's own states, at +2 and 0, (+2/0) lies 0.50 eV above the valence-band top.", "The remaining notes are on the crystal's structure and ground state.", "Another structure of this formula, a measured one (COD 9017436) in space group Pnnm, lies 31 meV per atom below the crystal.", "In r²SCAN, a gap as narrow as this crystal's is often half the real one, or less."]}, "run_times": {"this_property": ["Our DFT code, r²SCAN DFPT permittivity and Born charges with their ground state (12 atoms, 250 k-points, further k-points of its own for the field's response): 43 s on 16 vCPUs (AMD EPYC).", "Our DFT code, RPA@r²SCAN dielectric matrix at one q-point with its ground state (12 atoms, 4 k-points, 802 empty bands, 150 eV screening cutoff): 19 s on 16 vCPUs (Intel Xeon).", "Our DFT code, DD-RSH-CAM single point (12 atoms, 5×5×5 k-mesh): 92 s on 16 vCPUs (Intel Xeon).", "Our DFT code, DD-RSH-CAM's screened stand-in single point with band energies (12 atoms, 5×5×5 k-mesh, bands at 1 k-point): 3.2 min on 16 vCPUs (Intel Xeon).", "Our DFT code, r²SCAN single point (12 atoms, 54 k-points): 8 s on 4 vCPUs (Intel Xeon).", "Our DFT code, HSE06 single point with band energies (12 atoms, 5×5×5 k-mesh, bands at 1 k-point): 2.2 min on 16 vCPUs (Intel Xeon).", "Our DFT code, r²SCAN single point with band energies (12 atoms, 5×5×5 k-mesh, bands at 4 k-points): 4 s on 4 vCPUs (AMD EPYC).", "Our DFT code, r²SCAN DFPT permittivity and Born charges with their ground state (12 atoms, 54 k-points): 4.0 min on 4 vCPUs (AMD EPYC).", "Our DFT code, r²SCAN DFPT Γ-point phonons with their ground state (12 atoms, 54 k-points): 12 min on 16 vCPUs (Intel Xeon).", "pydefect, finite-size charge corrections, 18 runs: 1 to 4 s each on 4 vCPUs, summing to 27 s.", "Its runs, timed or not, include those on the perfect crystal, and the semilocal search for the defect's structures."]}}